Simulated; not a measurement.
{"formula": "Ca4(CN2)N2", "space_group": "Pnma", "property": "band gap under pressure", "method": {"name": "r²SCAN, from cells of slightly less and more volume with the shape and atoms relaxed, at 0 K", "program": "dft", "known_error": "In our tests of r²SCAN on nine mostly stiff crystals without moments, the gap's dE/d ln V was on average 1.0 eV from the measured one and its dE/dP 7 meV per GPa, though a soft crystal's error per GPa can be many times that."}, "notes": ["The remaining notes are on the crystal's structure and ground state.", "The gap in r²SCAN is typically 20 to 30% too narrow, by our tests."], "values": {"gap_slope_with_pressure_meV_per_GPa": 17.7, "gap_slope_with_log_volume_eV": -1.23, "least_direct_gap_slope_with_log_volume_eV": -1.11, "hydrostatic_bulk_modulus_GPa": 69.4}, "structure": {"cell": {"a": 11.414, "b": 3.555, "c": 13.841}, "sites": [["Ca", "4c", 0.1133, 0.25, 0.1718], ["Ca", "4c", 0.1403, 0.25, 0.7605], ["Ca", "4c", 0.3764, 0.25, 0.8845], ["Ca", "4c", 0.3797, 0.25, 0.46], ["C", "4c", 0.3603, 0.25, 0.0873], ["N", "4c", 0.2332, 0.25, 0.3154], ["N", "4c", 0.2672, 0.25, 0.0423], ["N", "4c", 0.4543, 0.25, 0.1318], ["N", "4c", 0.5003, 0.25, 0.6167]], "relaxed_in": "r²SCAN", "starting_structure": "a calculated one from the Materials Project"}, "ground_state": {"method": "r²SCAN", "program": "dft", "energy_above_hull_meV_per_atom": 0, "band_gap_eV": 2.14, "magnetic_order": "none"}, "notes_on_the_results": {"notes": ["With 2% less and more volume (steps of 0.02 in ln V), and the shape and atoms relaxed, the pressure changes by +1.43 and −1.35 GPa, which is a bulk modulus of 69.4 GPa. Each 1% of volume changes a by 0.17%, b by 0.27% and c by 0.56%.", "The r²SCAN gap changes by +24 meV when squeezed and by −25 meV when stretched, so dE/d ln V is −1.23 eV and dE/dP is 17.7 meV per GPa.", "The least direct gap changes by +21 meV when squeezed and by −23 meV when stretched, so its dE/d ln V is −1.11 eV and its dE/dP is 16.0 meV per GPa."]}, "run_times": {"this_property": ["r²SCAN relaxation in a fixed cell, 6 runs (36 atoms, 84 k-points): from 22 s (1 step) to 59 s (5 steps) on 16 vCPUs (AMD EPYC), summing to 4.2 min.", "r²SCAN single point with band energies, 3 runs (36 atoms, 20 k-points, bands at 25 k-points): 15 to 17 s each on 16 vCPUs (AMD EPYC), summing to 48 s.", "Together these used 79 vCPU-minutes."]}}